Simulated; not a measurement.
{"formula": "LiAcOI2", "space_group": "P4/nmm", "property": "orbital make-up of the electronic states", "method": {"name": "r²SCAN+rVV10, with Löwdin's projections of the states", "program": "our DFT code", "known_error": "In our tests on 61 crystals, our DFT code and VASP agreed within 0.05 eV on a centre and 1 point on a share nine times in ten, but another choice of orbitals often changes a share by 10 to 60% of itself, and typically moves a centre by 0.1 eV, or by 0.3 for an early metal's d and 0.7 for a metal's p."}, "notes": ["Our DFT code projects the states on free atoms' orbitals, made orthogonal by Löwdin's method, and our own script averages over energy, so counts and shares are approximate.", "A shell's centre is the mean energy of the middle 80% of its filled states, over all its element's atoms, and its marks are the means around their 10% and 90% points. Its count includes its share of the bonds, so a formally empty shell has one too.", "What a shell has below the lowest energy that is counted, as in the 2s bands of N, O and F, is left out, so its count can be short.", "Energies are from the valence-band top, and states are counted down to −12 eV. A shell may have gaps between its marks, so its centre is a mean and needn't be a level. Weight in a distant band can pull a mark far out, and the centre too.", "The shares of the highest filled and the lowest empty state are means over any states that are degenerate with them. Those within 0.3 eV can differ, since a flatter band nearby can outweigh that state.", "The rest of the states lies in shells that aren't named, such as most elements' outer s, or in no orbital, as between the atoms. Most metals' empty p shells aren't projected on, so their neighbours' counts and shares take in part of that weight.", "The d shell of Ac is wide enough to take in part of the neighbours' states, so its weight in the filled states can be too high.", "The f shell of Ac is empty in the free atom, so its count is mixed in from other states, and its weight in the filled states depends much on the projection.", "r²SCAN puts the empty f levels of Ac too low, so their share of the lowest empty states can be too high.", "These states are calculated without spin–orbit coupling, which would split I 5p.", "The remaining notes are on the crystal's structure and ground state.", "The gap in r²SCAN+rVV10 is typically 20 to 30% too narrow, by our tests.", "With spin–orbit coupling a gap in r²SCAN+rVV10 is usually too narrow, so it needn't be nearer the real one than the gap without."], "caution": "The crystal's structure or ground state is in some doubt; see the notes after the results.", "values": {"filled_shells": {"Ac 6d": {"electrons_per_atom": 1.3, "centre_eV": -2.72, "lower_mark_eV": -5.4, "upper_mark_eV": -1.7}, "Ac 5f": {"electrons_per_atom": 0.4, "centre_eV": -2.16, "lower_mark_eV": -5.9, "upper_mark_eV": -1.1}, "O 2p": {"electrons_per_atom": 4.6, "centre_eV": -2.34, "lower_mark_eV": -3.3, "upper_mark_eV": -1.4}, "I 5p": {"electrons_per_atom": 5.4, "centre_eV": -1.44, "lower_mark_eV": -2.7, "upper_mark_eV": -0.3}}, "shares_within_0.3_eV_of_the_valence_band_top_percent": {"I 5p": 97, "O 2p": 1, "the rest": 1}, "shares_within_0.3_eV_of_the_conduction_band_bottom_percent": {"Ac 6d": 60, "Ac 5f": 24, "I 5p": 1, "O 2p": 1, "the rest": 15}, "shares_of_the_highest_filled_state_percent": {"I 5p": 99, "the rest": 1}, "shares_of_the_lowest_empty_state_percent": {"Ac 6d": 61, "Ac 5f": 24, "the rest": 15}}, "structure": {"origin_choice": 2, "cell": {"a": 4.279, "c": 15.14}, "sites": [["Li", "2c", 0.25, 0.25, 0.4153], ["Ac", "2c", 0.25, 0.25, 0.9173], ["O", "2a", 0.75, 0.25, 0], ["I", "2c", 0.25, 0.25, 0.205], ["I", "2c", 0.25, 0.25, 0.6023]], "relaxed_in": "r²SCAN+rVV10", "starting_structure": "a calculated one from the Alexandria database"}, "ground_state": {"method": "r²SCAN+rVV10", "program": "our DFT code", "energy_above_hull_meV_per_atom": 10, "magnetic_order": "none"}, "notes_on_the_results": {"notes": ["The remaining notes are on the crystal's structure and ground state.", "The crystal's strongest bonds, judged by their lengths, formed layers before its relaxation, and now form a three-dimensional network."]}, "run_times": {"this_property": ["Our DFT code, r²SCAN+rVV10 single point with density of states (10 atoms, 108 k-points, 676-point k-mesh for the density of states): 36 s on 16 vCPUs (Intel Xeon)."]}}